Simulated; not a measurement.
{"formula": "TiBiSb", "space_group": "Ima2", "property": "relaxed structure and formation energy", "method": {"name": "r²SCAN", "program": "dft", "known_error": "On compounds other than oxides and halides in our tests, it missed measured formation enthalpies by 0.06 eV per atom and volumes by 1.6% on average. Its competing phases and elements may have used any of our builds. Put on one zero, their energies agreed within 0.13 meV per atom in nine of ten, but about one magnetic run in fifty ended in another state."}, "notes": ["A learned potential took the relaxation's first steps, and DFT finished it. No distortion of lower symmetry was looked for, except any that an order of spins or orbitals brings, so the crystal may be unstable against one.", "The hull is built from a list of measured and predicted phases of these elements, in the same method. Most of those were relaxed by a learned potential and then loosely by DFT, which in a few left the potential's cell as it was.", "In our tests the cohesive energies of 22 transition metals missed by 0.4 eV per atom on average, and a compound carries its elements' errors in proportion.", "Without spin–orbit coupling, which lowers free atoms of Tl, Pb, Bi and Po, the cohesive energy is too high.", "The states at the Fermi level are averaged over about 0.1 eV.", "Our list of phases has no other structure of this formula, so none was compared."], "values": {"formation_energy_eV_per_atom": -0.276, "energy_above_hull_meV_per_atom": 102, "cohesive_energy_eV_per_atom": 3.45, "band_gap_eV": 0.0, "states_at_fermi_level_per_eV_per_atom": 0.27, "unenhanced_sommerfeld_coefficient_mJ_per_K2_per_mol_of_atoms": 0.63, "density_g_per_cm3": 9.14, "volume_Å3_per_atom": 22.94, "magnetic_order": "none", "formation_energy_with_spin_orbit_eV_per_atom": -0.247, "band_gap_with_spin_orbit_eV": 0.0, "states_at_fermi_level_with_spin_orbit_per_eV_per_atom": 0.32, "dimensions_of_bonding": 3, "is_polar": true, "nearest_neighbours_Å": {"Ti–Ti": 2.93, "Ti–Sb": 2.96, "Ti–Bi": 2.99}, "neighbours": {"Ti": "2 Ti at 2.93 Å, 4 Sb (2 at 2.96 and 2 at 2.97 Å) and 4 Bi (2 at 2.99 and 2 at 3.00 Å)", "Bi": "4 Ti (2 at 2.99 and 2 at 3.00 Å) and 3 Sb (1 at 2.99 and 2 at 3.47 Å)", "Sb": "4 Ti (2 at 2.96 and 2 at 2.97 Å) and 3 Bi (1 at 2.99 and 2 at 3.47 Å)"}, "shortest_distances_of_other_pairs_Å": {"Bi–Bi": 3.59, "Sb–Sb": 3.64}, "lowest_mixture_of_other_formulas": [{"formula": "TiSb", "space_group": "P6_3/mmc", "share_of_atoms": 0.667, "formation_energy_eV_per_atom": -0.567, "structure_is_from": "the Materials Project"}, {"formula": "Bi", "share_of_atoms": 0.333}], "energy_above_that_mixture_meV_per_atom": 102}, "structure": {"cell": {"a": 5.864, "b": 6.854, "c": 6.849}, "sites": [["Ti", "4a", 0, 0, 0], ["Bi", "4b", 0.25, 0.1512, 0.3502], ["Sb", "4b", 0.25, 0.6579, 0.1588]], "relaxed_in": "r²SCAN", "before_relaxation": {"source": "a calculated one from the Open Quantum Materials Database", "space_group": "Ima2", "cell": {"a": 5.834, "b": 6.885, "c": 6.882}, "sites": [["Ti", "4a", 0, 0, 0], ["Bi", "4b", 0.25, 0.1522, 0.3497], ["Sb", "4b", 0.25, 0.6586, 0.1603]]}}, "notes_on_the_results": {"notes": ["The values with spin–orbit coupling rest on a further run, with no atom moved. All the others leave it out. In our tests on four compounds of Pb, formation energies lay 0.12 eV per atom below measured enthalpies on average without the coupling, and 0.03 below with it. The coupling's change in the states at the Fermi level is only rough, above all near a band's edge, since its tetrahedra aren't corrected for the bands' curvature.", "The formation energy is relative to ω-Ti (lower in r²SCAN than its usual form), rhombohedral Bi and rhombohedral Sb.", "No lower state came from starting with parallel spins.", "Its electrons could fill whole bands, but these overlap the next by at least 0.74 eV."]}, "run_times": {"relaxation_and_ground_state": ["The learned potential PET-MAD, first guess at the structure, which DFT may not use (6 atoms): 10 s on 4 vCPUs (Intel Xeon).", "r²SCAN single point, 5 runs (6 atoms): from 9 s (256 k-points, light settings) to 20 s (9×9×9 k-mesh) on 4 vCPUs (AMD EPYC), summing to 79 s.", "r²SCAN relaxation (6 atoms, 256 k-points, 6 steps): 26 s on 4 vCPUs (AMD EPYC).", "r²SCAN single point with band energies (6 atoms, 7×7×7 k-mesh, bands at 244 k-points): 12 s on 16 vCPUs (AMD EPYC).", "r²SCAN single point with density of states (6 atoms, 5×5×5 k-mesh, 10×10×10 k-mesh for the density of states): 19 s on 4 vCPUs (AMD EPYC).", "r²SCAN+SOC single point with density of states (6 atoms, 5×5×5 k-mesh, 10×10×10 k-mesh for the density of states): 25 s on 16 vCPUs (AMD EPYC).", "Together these used 19 vCPU-minutes."]}}